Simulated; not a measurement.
{"formula": "MnGa2Se4", "space_group": "I-42m", "property": "relaxed structure and formation energy", "method": {"name": "r²SCAN", "program": "dft", "known_error": "On compounds other than oxides and halides in our tests, it missed measured formation enthalpies by 0.06 eV per atom and volumes by 1.6% on average. Its competing phases and elements may have used any of our builds. Put on one zero, their energies agreed within 0.13 meV per atom in nine of ten, but about one magnetic run in fifty ended in another state."}, "notes": ["A learned potential took the relaxation's first steps, and DFT finished it. No distortion of lower symmetry was looked for, except any that an order of spins or orbitals brings, so the crystal may be unstable against one.", "The hull is built from a list of measured and predicted phases of these elements, in the same method. Most of those were relaxed by a learned potential and then loosely by DFT, which in a few left the potential's cell as it was.", "In our tests the cohesive energies of 22 transition metals missed by 0.4 eV per atom on average, and a compound carries its elements' errors in proportion.", "A real form can lie above another if it is made at high pressure or temperature. DFT can also misrank two forms, as r²SCAN puts rutile above anatase, and hcp Co above bcc.", "Its gap is called direct or indirect in the zone of the magnetic cell, which is twice as large as the crystal's primitive cell and folds its bands.", "r²SCAN can choose the wrong magnetic order, or give one to a crystal that really has none."], "caution": "Some of these results are doubtful; see the notes after them.", "values": {"formation_energy_eV_per_atom": -0.776, "energy_above_hull_meV_per_atom": 12, "cohesive_energy_eV_per_atom": 3.49, "band_gap_eV": 1.25, "gap_is_direct": false, "least_direct_gap_eV": 1.36, "density_g_per_cm3": 4.85, "volume_Å3_per_atom": 24.95, "magnetic_order": "antiferromagnetic", "kind_of_order_is_decided_in_this_method": true, "net_moment_μB_per_formula_unit": 0.0, "dimensions_of_bonding": 3, "is_polar": false, "nearest_neighbours_Å": {"Ga–Se": 2.43, "Mn–Se": 2.53}, "neighbours": {"Mn": "4 Se at 2.53 Å [MnSe₄ tetrahedron]", "Ga": "4 Se at 2.43 Å [GaSe₄ tetrahedron]", "Se": "2 Ga at 2.43 Å and 1 Mn at 2.53 Å"}, "shortest_distances_of_other_pairs_Å": {"Ga–Ga": 3.87}, "lowest_mixture_of_other_formulas": [{"formula": "MnGa6Se10", "space_group": "C2", "share_of_atoms": 0.809, "formation_energy_eV_per_atom": -0.733, "structure_is_by_analogy": true}, {"formula": "MnSe", "space_group": "F-43m", "share_of_atoms": 0.191, "formation_energy_eV_per_atom": -0.94, "structure_is_from": "the Materials Project"}], "energy_above_that_mixture_meV_per_atom": -3}, "measured": ["Measured on MnGa2Se4 (defective chalcopyrite, I-4): band gap 2.67 eV (single crystal, 0 K, temperature-dependent optical absorption).", "Measured on MnGa2Se4 (I-4): optical gap 2.5 eV (at 298 K, from a Tauc plot of absorption, on a single crystal).", "Measured on MnGa2Se4 (I-4): volume 24.76 Å³/atom (diffraction)."], "structure": {"cell": {"a": 5.469, "c": 11.677}, "sites": [["Mn", "2a", 0, 0, 0], ["Ga", "4d", 0, 0.5, 0.25], ["Se", "8i", 0.232, 0.232, 0.3755]], "relaxed_in": "r²SCAN", "before_relaxation": {"source": "a calculated one from the Materials Project", "space_group": "I-42m", "cell": {"a": 5.467, "c": 11.667}, "sites": [["Mn", "2a", 0, 0, 0], ["Ga", "4d", 0, 0.5, 0.25], ["Se", "8i", 0.2314, 0.2314, 0.3758]]}}, "notes_on_the_results": {"notes": ["Through its 4 Se, Mn shares corners with 8 Ga. Through its 4 Se, Ga shares corners with 4 Mn and 4 Ga (Ga–Se–Ga 105°).", "The formation energy is relative to antiferromagnetic δ-Mn (lower in r²SCAN than its usual form), α-Ga and trigonal Se.", "The crystal lies 12 meV per atom above another structure of this formula, a measured one (COD 7222755) in space group I-4. That structure has a formation energy of −0.787 eV per atom and 25.1 Å³ per atom, and is listed with 7 atoms in its primitive cell. On its own mesh of k-points, that structure's gap is 1.7 eV in r²SCAN (a full calculation may find another magnetic order, and a gap that differs by about 1 eV).", "The MnSe in the mixture lies 40 meV per atom below its usual form, which is in space group Fm-3m (COD 1541251).", "The relaxed crystal is itself among the listed phases, one from the Materials Project, and the Materials Project or the COD lists a sample in its space group.", "Without a U, the gap in r²SCAN of a compound with moments on an open d shell can be several times too narrow."]}, "run_times": {"relaxation_and_ground_state": ["r²SCAN single point, 9 runs (spin-polarised): from 9 s (7 atoms, 75 k-points) to 34 s (14 atoms, 64 k-points, light settings) on 4 vCPUs, summing to 3.3 min.", "r²SCAN relaxation (7 atoms, 147 k-points, spin-polarised, 6 steps): 73 s on 4 vCPUs (AMD EPYC 7R43).", "r²SCAN single point with band energies, 2 runs (14 atoms, 128 k-points, spin-polarised): 31 s (bands at 6 k-points) and 41 s (bands at 26 k-points) on 4 vCPUs.", "Together these used 23 vCPU-minutes."]}}